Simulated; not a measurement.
{"formula": "Cs3TlO2", "space_group": "Pmmn", "property": "effective masses", "method": {"name": "r²SCAN+rVV10 without spin–orbit coupling or phonons, as the bare bands' conductivity masses, averaged over each edge's carriers at 300 K", "program": "The DFT code and BoltzTraP2 26.3.1", "known_error": "In our tests against HSE06 with spin–orbit coupling, r²SCAN's mean masses were 8% off for the electrons of 12 semiconductors and 13% off for the holes of nine, which were mostly too light."}, "notes": ["The layers lie in the ab plane.", "A carrier's mass is the harmonic mean over directions.", "The distance to the next band is the least at one k-point, among the states within 0.1 eV of the edge.", "Spin–orbit coupling on its heavy atoms can change the masses markedly.", "Coordinates of k are in the reciprocal axes of the conventional cell."], "caution": "The crystal's structure or ground state is in some doubt; see the notes after the results.", "values": {"electron_mass_mₑ": 0.86, "electron_masses_by_direction_mₑ": {"along a": 0.34, "along c": 1.8, "along b": 22}, "electron_mass_within_layers_mₑ": 0.68, "electron_density_of_states_mass_mₑ": 3.0, "effective_density_of_conduction_states_at_300_K_per_cm3": 1.3e+20, "conduction_bottom_at": "zone-boundary point k = (0.5, 0.5, 0)", "distance_to_the_next_conduction_band_eV": 0.0, "hole_mass_mₑ": 3.0, "hole_masses_by_direction_mₑ": {"along a": 1.5, "along c": 3.4, "along b": 20}, "hole_mass_within_layers_mₑ": 2.8, "hole_density_of_states_mass_mₑ": 6.0, "effective_density_of_valence_states_at_300_K_per_cm3": 3.7e+20, "valence_top_at": "near k = (0.47, 0.08, 0)", "distance_to_the_next_valence_band_eV": 0.0}, "structure": {"origin_choice": 2, "cell": {"a": 4.216, "b": 12.99, "c": 6.752}, "sites": [["Cs", "2a", 0.25, 0.25, 0.1143], ["Cs", "4e", 0.25, 0.5019, 0.7537], ["Tl", "2b", 0.25, 0.75, 0.3314], ["O", "4e", 0.25, 0.6254, 0.1072]], "relaxed_in": "r²SCAN+rVV10", "starting_structure": "a calculated one from the Alexandria database"}, "ground_state": {"method": "r²SCAN+rVV10", "program": "dft", "energy_above_hull_meV_per_atom": 0, "magnetic_order": "none"}, "notes_on_the_results": {"notes": ["The conduction band comes within 0.02 eV of its bottom at a point near k = (0.47, 0.08, 0) too.", "Two bands meet at the conduction bottom, to within 5 meV.", "Two bands meet at the valence top, to within 5 meV.", "The remaining notes are on the crystal's structure and ground state.", "The crystal's relaxation began in space group P-1 with 12 atoms in the primitive cell, and ended within 0.03 Å of the higher symmetry of space group Pmmn.", "An estimate puts this formula's other structure higher. It rests on a stored DFT result in the DFT code's r²SCAN, shifted by a fit to the scale of the DFT code's r²SCAN+rVV10. Only the shift depends on a structure that a learned potential relaxed.", "At its size, the gap in r²SCAN+rVV10 is typically 20 to 40% too narrow, by our tests, and can be under half the real one."]}, "run_times": {"this_property": ["r²SCAN+rVV10 single point with band energies, 5 runs (12 atoms, 24 k-points): from 9 s (bands at 74 k-points) to 22 s (bands at 253 k-points) on 16 vCPUs (AMD EPYC), summing to 84 s.", "r²SCAN+rVV10 single point with band energies (12 atoms, 24 k-points, bands at 2 k-points): 17 s on 4 vCPUs (Intel Xeon).", "BoltzTraP2, band interpolation and Boltzmann transport (12 atoms, 4 bands, 562 irreducible k-points): 6 s on 4 vCPUs (Intel Xeon).", "Together these used 24 vCPU-minutes."]}}